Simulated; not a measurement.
{"formula": "YSc2AuN", "space_group": "P4/mmm", "property": "electric field gradients and quadrupole couplings", "method": {"name": "r²SCAN", "program": "dft", "known_error": "These runs use the DFT code's usual PAW data, as the ground state did."}, "notes": ["The gradients are for atoms at rest. Vzz is the tensor's principal value of largest size. A coupling is the size of eQVzz/h, for the isotope's tabulated quadrupole moment Q (Stone, IAEA, INDC(NDS)-0833, 2021).", "Spin–orbit coupling is left out, which can move the gradients at and beside Au. In our tests it moved some heavy elements' by next to nothing, and Bi's in Bi₂Se₃ by over half.", "The gradients are those of the magnetic state, whose order, uneven filling of the orbitals or slight distortion can give a site a gradient or an asymmetry that the structure's symmetry forbids. Where it makes a site's atoms differ, the largest is given. An NQR line leaves out the hyperfine field of that order, which would split it."], "caution": "Some of these results are doubtful; see the notes after them.", "structure": {"cell": {"a": 4.383, "c": 4.78}, "sites": [["Y", "1a", 0, 0, 0], ["Sc", "2e", 0, 0.5, 0.5], ["Au", "1c", 0.5, 0.5, 0], ["N", "1b", 0, 0, 0.5]], "relaxed_in": "r²SCAN", "starting_structure": "a calculated one from the Alexandria database"}, "values": {"sites": {"Y": {"Vzz_1e21_V_per_m2": -9.46, "asymmetry": 0.0}, "Sc": {"Vzz_1e21_V_per_m2": -8.62, "asymmetry": 0.02, "isotope": "45Sc", "quadrupole_coupling_size_MHz": 45.9, "highest_NQR_line_MHz": 9.83}, "Au": {"Vzz_1e21_V_per_m2": -11.7, "asymmetry": 0.0, "Vzz_axis": "along c", "isotope": "197Au", "quadrupole_coupling_size_MHz": 155, "highest_NQR_line_MHz": 77.4}, "N": {"Vzz_1e21_V_per_m2": 0.35, "asymmetry": 0.0, "isotope": "14N", "quadrupole_coupling_size_MHz": 0.172, "highest_NQR_line_MHz": 0.129}}}, "ground_state": {"method": "r²SCAN", "program": "dft", "energy_above_hull_meV_per_atom": 89, "magnetic_order": "ferromagnetic"}, "notes_on_the_results": {"notes": ["By Löwdin's projections in the DFT code, Au's d orbitals hold 9.55 electrons, and dxy + dx²−y² − (dxz + dyz)/2 − dz² is 0.00, with z along the axis of Vzz. These counts move charge from anions to cations, so they compare only between sites with like neighbours, and to about 0.03 electron. A positive imbalance makes Vzz more positive, but uneven p orbitals, which aren't counted, often outweigh it.", "The gradient at Au is less sure than the known error says. Those of linear gold(I) were 11 to 38% too small, and those of square-planar gold(III) up to 1.9 mm/s off, most of all where the measured one is near zero.", "At Y, Sc and N, a coarser mesh of k-points may change the gradient by up to a quarter, or by 0.04 × 10²¹ V/m² where it is small.", "The remaining notes are on the crystal's structure and ground state.", "DFT often gives a metal weak moments that the real one lacks, so this one's may not be real."]}, "run_times": {"this_property": ["r²SCAN single point with electric field gradients (5 atoms, 4,056 k-points, spin-polarised): 4.5 min on 4 vCPUs (Intel Xeon).", "r²SCAN single point with electric field gradients on a coarser k-mesh as a check (5 atoms, 2,016 k-points, spin-polarised): 87 s on 4 vCPUs (Intel Xeon).", "r²SCAN single point (5 atoms, 896 k-points, spin-polarised): 56 s on 4 vCPUs (Intel Xeon).", "Together these used 28 vCPU-minutes."]}}